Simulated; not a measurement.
{"formula": "Mn2RhCu", "space_group": "Pmm2", "property": "plasma frequency and Fermi velocity", "method": {"name": "r²SCAN", "program": "The DFT code and BoltzTraP2 26.3.1", "known_error": "In our tests on 28 metals, its plasma frequencies missed the measured ones by 13% in the median and were mostly too high, most of all in the magnets Fe and FeSn, at 1.7 and 2.6 times the measured."}, "notes": ["BoltzTraP2 interpolated the bands from 1500 irreducible k-points. The sums over the Fermi surface are at 300 K, without spin–orbit coupling. The plasma frequency is Drude's, unscreened. All electrons are taken to have one mean free path λ, which isn't calculated. Correlations that make electrons heavier are left out.", "These are the figures of the magnetic order that is given, and can change much with that order.", "The remaining notes are on the crystal's structure and ground state.", "r²SCAN can give a metal moments that are too large, or that the real one lacks, and can choose the wrong order.", "r²SCAN's large moments on Mn made several metals' volumes over 5% too large in our tests."], "caution": "The crystal's structure or ground state is in some doubt; see the notes after the results.", "structure": {"cell": {"a": 2.896, "b": 3.494, "c": 5.329}, "sites": [["Mn", "1a", 0, 0, 0], ["Mn", "1d", 0.5, 0.5, 0.2695], ["Rh", "1a", 0, 0, 0.5163], ["Cu", "1d", 0.5, 0.5, 0.7676]], "relaxed_in": "r²SCAN", "starting_structure": "a calculated one from the Alexandria database"}, "values": {"plasma_frequency_eV": 3.31, "rms_fermi_velocity_1e5_m_per_s": 3.8, "resistivity_times_mean_free_path_1e-16_ohm_m2": 19.3, "lowest_plasma_frequency_eV": 2.57, "highest_plasma_frequency_eV": 3.85, "resistivity_times_mean_free_path_along_best_axis_1e-16_ohm_m2": 15.1, "resistivity_times_mean_free_path_along_worst_axis_1e-16_ohm_m2": 35.7, "spin_polarisation_of_current_percent": 32}, "ground_state": {"method": "r²SCAN", "program": "dft", "energy_above_hull_meV_per_atom": 119, "magnetic_order": "ferrimagnetic"}, "notes_on_the_results": {"notes": ["The plasma frequency is 3.85 eV along b, 3.38 along a and 2.57 along c, with a root mean square of 3.31.", "The resistivity times λ is 15.1 × 10⁻¹⁶ Ω m² along b, 16.3 along a and 35.7 along c, with a harmonic mean of 19.3.", "The mean plasma frequency is 2.69 eV for the spin of the positive moments and 1.93 eV for the spin of the negative moments, which add in squares. In these sums the two spins have 0.22 and 0.17 states per eV and atom, with root-mean-square velocities of 4.13 and 3.34 × 10⁵ m/s. With one relaxation time, the current's spin polarisation is 32%, in favour of the spin of the positive moments.", "The remaining notes are on the crystal's structure and ground state.", "The crystal lies 119 meV per atom above another structure of this formula, one from our own calculations in space group I4/mmm.", "Its opposed Mn moments are equal, as in an antiferromagnet, and it counts as ferrimagnetic only because no symmetry relates their sites."]}, "run_times": {"this_property": ["r²SCAN single point with band energies, 6 runs (4 atoms, 3,744 k-points, spin-polarised): from 14 s (bands at 320 k-points) to 38 s (bands at 750 k-points) on 16 vCPUs, summing to 2.4 min.", "BoltzTraP2, band interpolation and Boltzmann transport, 3 runs (4 atoms, 8 bands): from 14 s (234 irreducible k-points) to 31 s (1,500 irreducible k-points) on 4 vCPUs (AMD EPYC), summing to 62 s.", "Together these used 42 vCPU-minutes."]}}